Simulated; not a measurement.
{"formula": "ScPdAs", "space_group": "P-62m", "property": "optical response and colour of a metal", "method": {"name": "r²SCAN", "program": "dft", "known_error": "In our tests on 21 metals, its reflectance near 633 nm missed the measured one by 4 percentage points in the median, but by 19 to 28 in copper, TiN and AuAl₂, and in an earlier test by 38 in VN."}, "notes": ["The spectrum is that of independent particles, without local fields or spin–orbit coupling. The free electrons' damping isn't calculated, but taken as 0.1 eV. The transitions between bands are smeared by 0.1 eV, and their lifetimes, which would smooth peaks and dips, are left out.", "A reflectance is a flat surface's at normal incidence, and the colour is that of its mirror reflection in daylight. They and ε are means over polarisations. The film is free-standing and has that mean ε, and the sunlight is AM1.5G. The sphere is far smaller than the wavelength, and a value for a range is a mean over photon energy. The dip is the lowest clear local minimum from 390 to 750 nm, and its place is only rough."], "caution": "Some of these results are doubtful; see the notes after them.", "structure": {"cell": {"a": 6.81, "c": 3.843}, "sites": [["Sc", "3f", 0.4043, 0, 0], ["Pd", "3g", 0.7345, 0, 0.5], ["As", "1a", 0, 0, 0], ["As", "2d", "1/3", "2/3", 0.5]], "relaxed_in": "r²SCAN", "starting_structure": "a calculated one from the Alexandria database"}, "values": {"unscreened_plasma_energy_of_free_electrons_eV": null, "polarisation_of_plasmon_and_onset": "none, as they are those of the mean ε", "lowest_plasmon_eV": null, "interband_onset_eV": null, "reflectance_percent": {"450 nm": 43, "550 nm": 51, "633 nm": 46, "650 nm": 46}, "permittivity_at_633_nm": {"ε1": 11, "ε2": 17}, "dip_in_reflectance": {"wavelength_nm": 410, "reflectance_percent": 41}, "interband_ε2": {"0.5 eV": 18, "0.75 eV": 13, "1 eV": 14, "1.25 eV": 18, "1.5 eV": 21, "2 eV": 17, "3 eV": 13, "5 eV": 7.6}, "colour_CIELAB": {"L*": 75, "a*": -5, "b*": 6, "C*": 7}, "sunlight_absorbed_by_an_opaque_piece_percent": 53, "daylight_through_a_10_nm_film_percent": 23, "width_of_hyperbolic_range_eV": 0.0, "absorption_of_a_small_sphere_in_water_um2_per_um3": {"400 to 700 nm": 13, "700 to 1350 nm": 3.7}, "mean_interband_ε2_from_800_to_2500_nm": 16}, "ground_state": {"method": "r²SCAN", "program": "dft", "energy_above_hull_meV_per_atom": 12, "magnetic_order": "none"}, "notes_on_the_results": {"notes": ["In this method it is a semimetal, whose few free carriers depend on how the Fermi level is smeared. Their plasma energy comes out about 1.4 eV (1.1 across c and 1.9 along c), which is too rough to count as a value, and the plasmon gets none either.", "Up to 8 eV, the mean ε₂ of the transitions between bands has local peaks of 22 at 1.4 eV and 21 at 2.2 eV. It is already over 1 at 0.3 eV, the lowest energy that is looked at, so no onset is given.", "The absorption of a small sphere of it in water has no strong, clear peak between 0.5 and 5 eV, but rises to 56 μm² per μm³ by 5 eV. The sphere's plasmon needs ε₁ near −3.5 and a small ε₂.", "From 4.52 eV to 4.92 eV, ε₁ is negative for one polarisation and positive for another, and that is the widest of several such stretches. But to count as hyperbolic it has to be larger in size than ε₂ in both, and no such range is 0.05 eV wide. Within that stretch it comes nearest at 4.64 eV, where ε is −0.84 + 9.2i across c and 2.4 + 9.6i along c.", "The remaining notes are on the crystal's structure and ground state.", "The crystal lies 12 meV per atom above another structure of this formula, one from OQMD in space group Pnma."]}, "run_times": {"this_property": ["r²SCAN single point with independent-particle optics (9 atoms, 539 k-points, 143 bands, k·p interpolation between the k-points): 81 s on 4 vCPUs (AMD EPYC)."]}}